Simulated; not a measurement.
{"formula": "CsC8", "space_group": "P6_222", "property": "Bader charges", "method": {"name": "r²SCAN, with Bader's analysis of the density", "program": "our DFT code", "known_error": "In our tests on over 100 crystals, our DFT code's and VASP's mean charges of an element differed by 0.01 e in the median, and by about 0.3 e at most, in perchlorates, where our DFT code's match a calculation with all the electrons."}, "notes": ["A Bader charge is not an oxidation state: in a salt it's usually smaller, and in an alloy it also counts how the atoms share the space.", "Our own script averages the atoms' charges, and gives any maximum of the density on a bond between two like atoms of a non-metal or metalloid to those atoms.", "Electrons between the atoms, as in an electride, count as an atom's unless the density has a maximum there."], "structure": {"cell": {"a": 4.949, "c": 17.988}, "sites": [["Cs", "3c", 0.5, 0, 0], ["C", "6j", 0.1667, 0.3334, 0.5], ["C", "6j", 0.3333, 0.6666, 0.5], ["C", "12k", 0.1666, 0.3334, 0.8348]], "relaxed_in": "r²SCAN", "starting_structure": "a calculated one from the Materials Cloud three-dimensional crystals database, as copied in the data set Massive Atomic Diversity"}, "values": {"mean_charges_e": {"Cs": 0.74, "C": -0.09}, "mean_basin_volumes_Å3": {"Cs": 46.8, "C": 10.0}}, "ground_state": {"method": "r²SCAN", "program": "our DFT code", "energy_above_hull_meV_per_atom": 0, "magnetic_order": "none"}, "run_times": {"this_property": ["Our DFT code, r²SCAN single point with Bader charges (27 atoms, 300 k-points): 13 s on 16 vCPUs (AMD EPYC)."]}}